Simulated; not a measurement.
{"material": "amorphous SiO₂/largely crystalline HfO₂ with an oxide layer of 75% Ga and 25% Sm", "family": "dipole layers between amorphous silica and largely crystalline hafnia", "design": {"dopant": "Ga", "codopant": "Sm", "share": 25}, "added_cations_1e14_per_cm2": {"Ga": 5.44, "Sm": 1.81}, "method": "Learned potentials made this structure. NEP89 quenched the two films, and PET-MAD relaxed them, and then, with every mass set to 25 u, melted the middle of the stack at 5000 K, held it at 3200 K for 4.5 ps, cooled it to 1400 K in 9 ps and then to 100 K, and relaxed it. r²SCAN in our DFT code at 500 eV (PAW, Γ point, dipole correction) then relaxed it for up to 12 steps, towards 0.12 eV/Å. Atoms tagged 0 stayed where the potentials put them, and those tagged 2 moved as one body. The undoped stacks' and crystalline oxides' values were calculated beforehand in our DFT code, with the same PAW files. A threshold shift is the vacuum step of a blank, which is the same stack with a layer of HfO₂, less this stack's. The learned potential is poor for open 4f shells, so it melted Y in place of Sm, and only the DFT relaxation tells the two apart. There Sm is trivalent, with its 4f electrons held in the core, so their levels are left out of the gap.", "check_against_measurements": "This method missed its check: for six elements, differences between mean shifts were 0.32 V off, where 0.25 was allowed and predicting no change gives 0.44. That supports a large change's direction, and not its size. The other quantities are unchecked. No measured shift was compared for Ga. No measured shift was compared for Sm.", "limits": "There is no silicon channel, gate metal or fixed charge, and the layer was put at the interface by hand. The potentials have no explicit long-range electrostatics. PET-MAD's energies favour large dipoles more than r²SCAN's do, so it probably exaggerates differences between layers. The slab's free faces can set its gap. The melt's height is fixed by an assumed volume for each oxide, which the added thickness mostly repeats.", "note": "This is one small glass. Its step scatters from glass to glass by 0.6 to 1.2 V, depending on the layer, so only the mean of many is a prediction. A state's shares are as our DFT code divides it among the atoms, and another division would give other shares.", "caution": "Some of these results are doubtful; see the notes after them.", "zero_of_the_shifts": "The blank only adds HfO₂ to HfO₂, which should shift nothing, yet its vacuum step lies 0.26 ± 0.05 V from that of the stack with no layer, for an unknown cause. So the zero of these shifts is unsure by about that much, and those from the blank were mostly more negative than the measured ones. This layer's mean shift is negative from the blank and positive from the stack with no layer, so the calculation doesn't show which way it moves a threshold.", "threshold_shift_of_all_cells_V": {"mean": -0.118, "standard_error": 0.086, "cells": 127, "mean_from_the_stack_with_no_layer": 0.145}, "r2SCAN": {"vacuum_step_hafnia_less_silica_eV": -0.447, "slab_gap_eV": 3.824, "highest_filled_state_shares": {"O": 0.96, "Si": 0.0, "Hf": 0.04, "Sm": 0.0, "Ga": 0.0}, "lowest_empty_state_shares": {"O": 0.58, "Si": 0.03, "Hf": 0.24, "Sm": 0.02, "Ga": 0.13}, "threshold_shift_V": -0.843, "largest_force_left_eV_per_angstrom": 0.5, "dopants": {"Ga": {"effective_coordination_number": 3.9, "oxygen_bond_angstrom": 1.84, "share_of_its_oxygens_on_Si": 0.3, "share_of_its_oxygens_on_Hf": 0.7}, "Sm": {"effective_coordination_number": 4.64, "oxygen_bond_angstrom": 2.302, "share_of_its_oxygens_on_Si": 0.7, "share_of_its_oxygens_on_Hf": 0.2}}, "Si_O_Si_bridges": 42, "oxygens_on_one_Si": 12, "O_O_bonds": 0}, "structure_from_the_learned_potentials": {"cell_angstrom": [10.5, 10.5, 29.0], "elements": "O Si O Si O O O Si Si Si Si O O O O O O O Si O O O O O O O O Si Si O O O Si Si Si Si O O O O O Si O Si Si O O Si O O O Si Si Si O O Si O O O O O O O O O O Si Si O O Si O O O Hf Hf O O O O Hf Hf O O Hf O O O Hf Hf O Hf O O O O O O Hf Hf Hf O Hf Hf O O O O O O O O O Hf Hf Hf O O O O Hf Hf O O O Hf O O Hf O Hf Hf O Hf O O O O Hf O O O O O Sm O O O Ga O O Ga Sm O Ga Ga O O O O Ga Ga O", "tags": "00011100100010000111001100100010110000110000111000011111110011111011111012211122112222122111112111222211121111111112222122222211112121212212222211111111111111111111", "positions_angstrom": [[5.39, 8.342, 5.855], [2.246, 3.444, 5.938], [2.34, 6.485, 7.922], [3.553, 8.949, 10.965], [9.066, 5.212, 10.698], [3.351, 0.26, 13.748], [1.194, 2.421, 5.221], [0.856, 8.887, 6.437], [7.742, 4.449, 10.11], [4.861, 2.137, 6.553], [2.404, 6.354, 6.293], [0.125, 1.775, 7.546], [0.082, 8.225, 12.293], [1.341, 10.381, 5.999], [5.27, 7.155, 8.17], [6.27, 3.005, 6.565], [5.158, 4.375, 8.413], [3.23, 3.797, 9.906], [2.035, 1.123, 11.115], [6.392, 3.99, 16.368], [3.773, 2.955, 5.646], [7.704, 4.504, 8.449], [7.361, 1.465, 14.896], [6.007, 6.185, 14.805], [3.962, 6.274, 5.925], [1.108, 8.76, 8.034], [2.451, 7.997, 10.209], [6.443, 4.4, 7.418], [5.823, 9.786, 6.468], [7.312, 9.922, 5.879], [7.256, 0.401, 10.271], [1.628, 7.661, 5.698], [6.881, 4.856, 15.108], [6.771, 1.797, 10.942], [0.986, 2.712, 8.526], [5.941, 8.342, 9.026], [6.418, 5.698, 6.426], [5.719, 9.681, 8.097], [3.232, 0.022, 10.814], [9.653, 9.661, 10.298], [4.353, 1.982, 8.104], [0.433, 1.247, 6.042], [5.031, 0.62, 5.995], [8.786, 10.09, 6.432], [10.15, 9.738, 11.835], [5.023, 8.481, 10.418], [3.413, 8.427, 12.556], [1.553, 7.498, 8.936], [9.752, 8.802, 6.169], [9.444, 0.815, 5.58], [1.853, 4.984, 5.603], [2.713, 3.997, 11.418], [0.074, 5.138, 10.182], [3.166, 9.226, 14.098], [0.888, 0.291, 11.892], [2.507, 2.459, 11.967], [6.28, 2.308, 13.996], [5.385, 2.384, 10.355], [0.121, 3.906, 9.173], [8.699, 10.322, 8.047], [7.493, 8.391, 9.437], [6.446, 5.102, 10.752], [8.412, 5.048, 15.639], [0.377, 6.612, 9.586], [1.512, 1.706, 9.694], [2.088, 3.343, 7.537], [1.252, 4.832, 11.303], [8.264, 9.857, 9.523], [4.531, 3.137, 9.219], [7.915, 2.892, 10.608], [6.428, 1.612, 12.528], [5.295, 6.881, 6.568], [3.385, 9.608, 19.205], [7.812, 0.558, 23.775], [7.484, 9.308, 21.962], [0.216, 8.998, 16.039], [4.819, 2.78, 17.201], [6.289, 0.406, 20.161], [10.252, 0.563, 23.724], [4.955, 9.315, 21.766], [3.515, 4.195, 16.926], [7.871, 4.585, 17.801], [1.121, 4.058, 22.25], [2.561, 4.057, 23.777], [5.002, 7.563, 23.724], [8.957, 5.808, 23.35], [6.555, 7.8, 20.065], [7.812, 4.058, 23.779], [2.234, 2.308, 21.963], [7.001, 2.161, 19.491], [8.442, 0.826, 17.073], [8.572, 3.555, 19.471], [7.869, 7.845, 18.501], [3.473, 7.104, 17.75], [2.562, 0.557, 23.777], [0.608, 4.822, 16.393], [9.02, 6.135, 18.789], [1.168, 0.858, 20.071], [7.484, 2.31, 21.963], [3.706, 5.808, 23.352], [3.707, 9.307, 23.35], [6.371, 4.06, 22.252], [7.534, 7.13, 12.656], [10.356, 2.35, 19.586], [5.298, 9.322, 19.615], [2.234, 9.308, 21.962], [10.347, 5.787, 13.472], [1.016, 7.308, 19.99], [9.582, 0.119, 15.48], [0.749, 4.156, 20.051], [2.662, 6.191, 14.682], [6.643, 1.516, 17.604], [7.088, 9.12, 15.043], [4.199, 1.969, 18.941], [2.557, 0.942, 18.488], [1.12, 0.558, 22.251], [8.958, 2.309, 23.352], [10.252, 4.064, 23.721], [10.206, 2.315, 21.766], [1.42, 9.864, 17.485], [7.812, 7.558, 23.776], [1.121, 7.558, 22.249], [8.957, 9.308, 23.351], [2.561, 7.557, 23.775], [10.205, 9.318, 21.765], [10.205, 5.817, 21.765], [2.037, 8.195, 18.517], [8.77, 1.085, 19.065], [3.469, 1.279, 16.645], [5.905, 7.97, 15.961], [2.234, 5.807, 21.962], [2.486, 5.802, 16.522], [6.371, 7.558, 22.251], [8.983, 9.236, 17.585], [6.37, 0.558, 22.25], [0.944, 7.311, 17.042], [7.484, 5.808, 21.964], [10.252, 7.563, 23.721], [9.209, 2.729, 16.932], [3.706, 2.307, 23.352], [4.956, 2.314, 21.768], [5.002, 4.062, 23.723], [5.002, 0.56, 23.723], [4.955, 5.817, 21.767], [1.444, 2.434, 14.88], [5.776, 6.064, 12.455], [8.876, 10.191, 12.689], [6.141, 8.979, 17.788], [7.02, 6.571, 17.278], [9.199, 7.267, 13.161], [9.547, 7.622, 15.063], [1.656, 8.87, 14.58], [10.048, 5.817, 15.282], [1.797, 6.605, 12.841], [4.259, 8.59, 15.092], [0.515, 2.942, 16.317], [3.066, 1.657, 14.867], [6.208, 3.871, 18.787], [1.107, 2.298, 17.956], [3.559, 5.086, 12.241], [4.85, 2.407, 14.76], [8.132, 10.387, 14.276], [10.441, 5.789, 19.901], [6.729, 3.929, 13.754]]}, "structure_after_r2SCAN": {"cell_angstrom": [10.5, 10.5, 29.0], "elements": "O Si O Si O O O Si Si Si Si O O O O O O O Si O O O O O O O O Si Si O O O Si Si Si Si O O O O O Si O Si Si O O Si O O O Si Si Si O O Si O O O O O O O O O O Si Si O O Si O O O Hf Hf O O O O Hf Hf O O Hf O O O Hf Hf O Hf O O O O O O Hf Hf Hf O Hf Hf O O O O O O O O O Hf Hf Hf O O O O Hf Hf O O O Hf O O Hf O Hf Hf O Hf O O O O Hf O O O O O Sm O O O Ga O O Ga Sm O Ga Ga O O O O Ga Ga O", "tags": "00011100100010000111001100100010110000110000111000011111110011111011111012211122112222122111112111222211121111111112222122222211112121212212222211111111111111111111", "positions_angstrom": [[5.39, 8.342, 5.855], [2.246, 3.444, 5.938], [2.34, 6.485, 7.922], [3.57, 8.974, 10.93], [9.087, 5.251, 10.699], [3.666, 0.347, 13.699], [1.194, 2.421, 5.221], [0.856, 8.887, 6.437], [7.751, 4.504, 10.12], [4.861, 2.137, 6.553], [2.404, 6.354, 6.293], [0.125, 1.775, 7.546], [0.141, 8.232, 12.339], [1.341, 10.381, 5.999], [5.27, 7.155, 8.17], [6.27, 3.005, 6.565], [5.158, 4.375, 8.413], [3.234, 3.746, 9.889], [2.015, 1.108, 11.096], [6.681, 4.221, 16.716], [3.773, 2.955, 5.646], [7.704, 4.504, 8.449], [7.66, 1.508, 14.945], [6.236, 6.283, 15.11], [3.962, 6.274, 5.925], [1.108, 8.76, 8.034], [2.467, 7.992, 10.207], [6.443, 4.4, 7.418], [5.823, 9.786, 6.468], [7.312, 9.922, 5.879], [7.307, 0.432, 10.315], [1.628, 7.661, 5.698], [7.171, 5.003, 15.4], [6.853, 1.858, 10.955], [0.986, 2.712, 8.526], [5.941, 8.342, 9.026], [6.418, 5.698, 6.426], [5.719, 9.681, 8.097], [3.217, 0.031, 10.758], [9.664, 9.637, 10.315], [4.353, 1.982, 8.104], [0.433, 1.247, 6.042], [5.031, 0.62, 5.995], [8.786, 10.09, 6.432], [10.157, 9.716, 11.858], [5.031, 8.525, 10.388], [3.51, 8.503, 12.519], [1.553, 7.498, 8.936], [9.752, 8.802, 6.169], [9.444, 0.815, 5.58], [1.853, 4.984, 5.603], [2.718, 3.946, 11.402], [0.09, 5.136, 10.185], [3.431, 9.314, 14.05], [0.889, 0.278, 11.896], [2.496, 2.423, 11.946], [6.642, 2.437, 14.085], [5.439, 2.383, 10.361], [0.121, 3.906, 9.173], [8.699, 10.322, 8.047], [7.492, 8.409, 9.444], [6.477, 5.143, 10.83], [8.681, 5.272, 15.976], [0.391, 6.61, 9.59], [1.482, 1.69, 9.683], [2.088, 3.343, 7.537], [1.269, 4.804, 11.29], [8.278, 9.868, 9.539], [4.56, 3.122, 9.229], [7.975, 2.939, 10.553], [6.631, 1.846, 12.573], [5.295, 6.881, 6.568], [3.791, 9.729, 19.244], [8.318, 0.949, 23.864], [7.99, 9.699, 22.05], [0.529, 9.096, 16.096], [5.165, 2.807, 17.276], [6.845, 0.794, 20.262], [10.759, 0.954, 23.813], [5.462, 9.705, 21.854], [3.9, 4.29, 17.049], [8.058, 5.102, 18.132], [1.628, 4.449, 22.339], [3.067, 4.448, 23.866], [5.508, 7.953, 23.812], [9.464, 6.199, 23.439], [6.966, 8.265, 20.186], [8.318, 4.449, 23.868], [2.741, 2.699, 22.051], [7.676, 2.466, 19.586], [8.872, 1.055, 17.038], [9.242, 3.904, 19.279], [8.2, 8.276, 18.595], [4.074, 7.336, 17.486], [3.068, 0.948, 23.865], [1.082, 4.94, 16.372], [9.35, 6.584, 18.992], [1.68, 1.172, 20.164], [7.99, 2.7, 22.052], [4.213, 6.198, 23.44], [4.214, 9.697, 23.439], [6.878, 4.45, 22.34], [7.692, 7.09, 12.866], [10.942, 2.711, 19.65], [5.709, 9.793, 19.744], [2.74, 9.699, 22.051], [10.5, 5.784, 13.624], [1.537, 7.606, 19.997], [9.876, 0.102, 15.416], [1.247, 4.542, 20.117], [3.175, 6.216, 14.598], [7.131, 1.886, 17.742], [7.311, 9.16, 15.281], [4.586, 1.958, 18.984], [2.901, 1.028, 18.523], [1.627, 0.949, 22.34], [9.464, 2.699, 23.441], [10.759, 4.454, 23.809], [10.713, 2.706, 21.855], [1.803, 9.952, 17.528], [8.319, 7.949, 23.865], [1.628, 7.949, 22.337], [9.463, 9.699, 23.44], [3.068, 7.947, 23.863], [10.712, 9.708, 21.854], [10.712, 6.208, 21.854], [2.551, 8.318, 18.448], [9.374, 1.429, 19.038], [3.862, 1.327, 16.658], [5.982, 8.104, 16.205], [2.74, 6.197, 22.051], [2.962, 5.899, 16.452], [6.878, 7.949, 22.339], [9.454, 9.493, 17.664], [6.877, 0.948, 22.339], [1.445, 7.374, 17.039], [7.991, 6.198, 22.053], [10.759, 7.954, 23.81], [9.803, 2.651, 16.564], [4.213, 2.698, 23.441], [5.463, 2.705, 21.857], [5.508, 4.453, 23.812], [5.509, 0.95, 23.811], [5.462, 6.208, 21.856], [1.994, 2.647, 14.825], [5.842, 6.057, 12.713], [8.888, 10.149, 12.72], [6.479, 9.353, 17.91], [7.237, 6.918, 17.541], [9.359, 7.276, 13.341], [9.866, 7.689, 15.2], [1.948, 8.988, 14.622], [10.338, 5.884, 15.453], [1.952, 6.602, 12.845], [4.58, 8.669, 14.954], [1.049, 3.054, 16.27], [3.509, 1.716, 14.863], [6.715, 4.212, 19.313], [1.595, 2.523, 17.981], [3.602, 4.992, 12.218], [5.224, 2.553, 14.864], [8.326, 10.336, 14.394], [10.871, 6.152, 19.977], [7.096, 4.074, 14.032]]}, "notes_on_the_results": {"known_limit": "Where our DFT code holds a lanthanide's 4f shell in the core, it uses pslibrary's PAW files with an added f projector. That projector was set by agreement with VASP, so a repeat in VASP isn't wholly independent. "}, "run_times": ["melt and quench of 2 cells with the learned potential PET-MAD, 64 runs (164 atoms): 2,119 to 5,181 s each on 4 vCPUs (AMD EPYC, Intel Xeon).", "r²SCAN relaxation in our DFT code, 128 runs (164 atoms): 123 to 855 s each on 16 vCPUs (AMD EPYC, Intel Xeon).", "HSE06 single point in our DFT code, 4 runs (164 atoms): 440 to 937 s each on 16 vCPUs (AMD EPYC, Intel Xeon)."]}